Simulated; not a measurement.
{"formula": "Cs8H5F3", "space_group": "R-3m", "property": "orbital make-up of the electronic states", "method": {"name": "r²SCAN+rVV10, with Löwdin's projections of the states", "program": "our DFT code", "known_error": "In our tests on 61 crystals, our DFT code and VASP agreed within 0.05 eV on a centre and 1 point on a share nine times in ten, but another choice of orbitals often changes a share by 10 to 60% of itself, and typically moves a centre by 0.1 eV, or by 0.3 for an early metal's d and 0.7 for a metal's p."}, "notes": ["Our DFT code projects the states on free atoms' orbitals, made orthogonal by Löwdin's method, and our own script averages over energy, so counts and shares are approximate.", "A shell's centre is the mean energy of the middle 80% of its filled states, over all its element's atoms, and its marks are the means around their 10% and 90% points. Its count includes its share of the bonds, so a formally empty shell has one too.", "What a shell has below the lowest energy that is counted, as in the 2s bands of N, O and F, is left out, so its count can be short.", "Energies are from the valence-band top, and states are counted down to −12 eV, or −17 for Cs 5p. A shell may have gaps between its marks, so its centre is a mean and needn't be a level. Weight in a distant band can pull a mark far out, and the centre too.", "The shares of the highest filled and the lowest empty state are means over any states that are degenerate with them. Those within 0.3 eV can differ, since a flatter band nearby can outweigh that state.", "The empty d shell of Cs isn't projected on, so the other atoms' shares take in part of that weight.", "These states are calculated without spin–orbit coupling, which would split Cs 5p.", "The remaining notes are on the crystal's structure and ground state.", "The gap in r²SCAN+rVV10 is typically 20 to 30% too narrow, by our tests."], "caution": "Some of these results are doubtful; see the notes after them.", "values": {"filled_shells": {"Cs 5p": {"electrons_per_atom": 5.9, "centre_eV": -8.5, "lower_mark_eV": -9.0, "upper_mark_eV": -8.2}, "H 1s": {"electrons_per_atom": 1.6, "centre_eV": -0.71, "lower_mark_eV": -1.6, "upper_mark_eV": -0.5}, "F 2p": {"electrons_per_atom": 5.8, "centre_eV": -3.59, "lower_mark_eV": -3.9, "upper_mark_eV": -3.5}}, "shares_within_0.3_eV_of_the_valence_band_top_percent": {"H 1s": 86, "the rest": 14}, "shares_within_0.3_eV_of_the_conduction_band_bottom_percent": {"F 2p": 2, "H 1s": 2, "the rest": 97}, "shares_of_the_highest_filled_state_percent": {"H 1s": 92, "the rest": 8}, "shares_of_the_lowest_empty_state_percent": {"F 2p": 2, "the rest": 98}}, "structure": {"cell": {"a": 8.669, "c": 21.319}, "sites": [["Cs", "6c", 0, 0, 0.2544], ["Cs", "18h", 0.163, 0.837, 0.5869], ["H", "3a", 0, 0, 0], ["H", "3b", 0, 0, 0.5], ["H", "9d", 0.5, 0, 0.5], ["F", "9e", 0.5, 0, 0]], "relaxed_in": "r²SCAN+rVV10", "starting_structure": "a calculated one from the Alexandria database"}, "ground_state": {"method": "r²SCAN+rVV10", "program": "our DFT code", "energy_above_hull_meV_per_atom": 8, "magnetic_order": "none"}, "notes_on_the_results": {"notes": ["The highest energy at which Cs 5p holds most of the states is −8.04 eV, and the next band begins 4.30 eV above that.", "The rest of the states lies in shells that aren't named, such as most elements' outer s, or in no orbital, as between the atoms. At the conduction-band bottom it is so large that the named shells are a poor description. Most metals' empty p shells aren't projected on, so their neighbours' counts and shares take in part of that weight."]}, "run_times": {"this_property": ["Our DFT code, r²SCAN+rVV10 single point with density of states (16 atoms, 4×4×4 k-mesh, 8×8×8 k-mesh for the density of states): 32 s on 16 vCPUs (Intel Xeon)."]}}